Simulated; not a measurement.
{"formula": "HgCdO2", "space_group": "C2/m", "property": "point defect", "of": {"defect": "In on Cd's site"}, "method": {"name": "HSE06 supercell at one k-point, with the atoms relaxed from where r²SCAN left them after a search in PBEsol, and corrected for its size, with r²SCAN's changes of energy in a larger supercell of 128 atoms", "program": "VASP 6.6.1, with our DFT code for the band gap and the permittivities, and pydefect 0.10.1 for the correction", "known_error": "Twenty donors' levels were 0.13 eV from measured ones on average, but the eight deeper than 0.1 eV were 0.3 off and the worst 1.2; those tests had no larger supercell and no relaxation in the hybrid."}, "notes": ["Charges from +1 to −1 were calculated, in a supercell of 64 atoms whose images lie 10.5 Å apart. There, at one mean-value k-point, away from Γ, VASP relaxed twelve defect structures with PBEsol, and then, with r²SCAN, the best at each charge that the defect held. A relaxation stops, often at its first step in the second functional, once it is predicted to gain under 4 meV more in the first or 8 meV in the second, and that gain is counted. One that runs out of steps may have up to 50 meV left. The size correction (after Kumagai and Oba) uses a static permittivity of 7.7 to 10.9 by axis.", "Only the nearest neighbours are listed, so longer bonds may be left out.", "A shallow level's depth isn't the hybrid's own, since the model takes its mass and permittivity from the study in r²SCAN.", "The remaining notes are on the crystal's structure and ground state.", "The gap of an oxide of Zn, Cd, In or tetravalent Sn in r²SCAN is often half the real one."], "caution": "Some of these results are doubtful; see the notes after them.", "structure": {"cell": {"a": 6.036, "b": 3.473, "c": 6.241, "beta": 99.71}, "sites": [["Hg", "2a", 0, 0, 0], ["Cd", "2d", 0, 0.5, 0.5], ["O", "4i", 0.1336, 0, 0.3123]], "relaxed_in": "r²SCAN", "starting_structure": "a calculated one from the Materials Project"}, "values": {"host_band_gap_eV": 1.98, "stable_charges": [1, 0], "transition_levels": [{"charges": "+1/0", "above_valence_band_eV": 1.91, "below_conduction_band_eV": 0.07, "kind": "shallow donor"}]}, "ground_state": {"method": "r²SCAN", "program": "our DFT code", "energy_above_hull_meV_per_atom": 0, "magnetic_order": "none"}, "notes_on_the_results": {"notes": ["The perfect crystal gains by a distortion that a defect or a carrier set off in another calculation, so it is probably unstable at 0 K, and these numbers are for the undistorted form.", "VASP then relaxed the perfect cell and two of the defect's structures in HSE06, on the same lattice. The perfect cell's atoms moved by up to 0.01 Å, which gained 0.06 eV, and the defect's structures were given the same moves beforehand. The valence-band top is the perfect cell's highest level, moved by r²SCAN's step from its k-point to the true top. The gap of 1.98 eV is HSE06's by our DFT code on r²SCAN's structure, plus the 0.05 eV by which relaxing widened it at the cell's k-point. These values leave out spin–orbit coupling, which widens the ground state's gap by 0.04 eV.", "With r²SCAN, VASP also relaxed the states that are stable or nearly so in a larger supercell, of 128 atoms whose images lie 13.9 Å apart, and corrected them likewise. That changed their energies by +0.01 eV at +1. HSE06 wasn't run in that cell, and its energies at those charges are given the same changes.", "As the Fermi level rises through the gap, the defect's charge goes from +1 to 0. (+1/0) is shallow: no deeper state of its electron was found, and a hydrogen-like model with a calculated band mass of 0.38 free-electron masses binds it by roughly 0.069 eV. No negative state was found to be stable in the gap.", "Counting from the valence-band top, the study from r²SCAN's energies, in HSE06's gap of 1.93 eV on r²SCAN's structure, has (+1/0) shallow, about 0.069 eV from the conduction-band bottom by a hydrogen-like model.", "At a charge of +1, it has 6 O at 2.19 Å, where Cd had 6 O at 2.32 Å.", "In HSE06 some of the charge is in a band at a charge of 0, so that state is left out.", "The defect's own relaxation in HSE06 gained 0.01 eV at +1.", "At a charge of −1 the extra electrons spread widely from each of the search's usual starting structures that settled in PBEsol, whose conduction band lies too low. So three distorted starting structures were relaxed again at a k-point where that band lies 1.05 eV higher. None gave a settled structure with those electrons localised in the gap. A DX centre isn't ruled out.", "These further numbers aren't settled. A state at a charge of 0 isn't counted, since some of the charge is in a band. If it is counted, then by HSE06's own states, at +1 and 0, (+1/0) lies 0.12 eV inside the conduction band. The energy of so spread an electron depends on the cell. At its one k-point, the perfect crystal's lowest empty level lies 0.54 eV above the conduction-band bottom, and the electron gains up to 0.13 eV by exchange with itself."]}, "run_times": {"this_property": ["Our DFT code, r²SCAN single point (4 atoms, 147 k-points): 7 s on 4 vCPUs (AMD EPYC).", "Our DFT code, HSE06 single point (4 atoms, 256 k-points): 23 s on 16 vCPUs (AMD EPYC).", "Our DFT code, r²SCAN single point with band energies (4 atoms, 288 k-points, bands at 4 k-points): 6 s on 4 vCPUs (AMD EPYC).", "Our DFT code, r²SCAN DFPT Γ-point phonons, permittivity and Born charges with their ground state (4 atoms, 324 k-points, further k-points of its own for the field's response): 33 s on 16 vCPUs (Intel Xeon).", "pydefect, finite-size charge corrections, 13 runs: 2 to 3 s each on 4 vCPUs, summing to 36 s.", "Its runs, timed or not, include those on the perfect crystal, and the semilocal search for the defect's structures."]}}